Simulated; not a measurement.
{"formula": "Ag2Ga2Se3S", "space_group": "C2", "property": "point defect", "of": {"defect": "Mn on Ga's site"}, "method": {"name": "DD-RSH-CAM supercell at one k-point, with the atoms held where r²SCAN left them after a search in PBEsol, and corrected for its size", "program": "VASP 6.6.1, with our DFT code for the band gap and the permittivities, and pydefect 0.10.1 for the correction", "known_error": "Only four levels of V to Ni in semiconductors were checked, which were 0.5 eV from measured ones on average and up to 1.2."}, "notes": ["Charges from +4 to −2 were calculated, in a supercell of 48 atoms whose images lie 10.9 Å apart. There, at one mean-value k-point, away from Γ, VASP relaxed 36 defect structures with PBEsol, and then, with r²SCAN, the best at each charge that the defect held. A relaxation stops, often at its first step in the second functional, once it is predicted to gain under 4 meV more in the first or 8 meV in the second, and that gain is counted. One that runs out of steps may have up to 50 meV left. The size correction (after Kumagai and Oba) uses a static permittivity of 10.1 to 10.4 by axis.", "VASP then ran DD-RSH-CAM on four of the defect's structures and on the perfect cell, with the atoms held. Those are the states that were stable in r²SCAN or might become so, and the hybrid hasn't tested any other charge. The valence-band top is the perfect cell's highest level, moved by r²SCAN's step from its k-point to the true top, and the gap of 2.1 eV is DD-RSH-CAM's by our DFT code. DD-RSH-CAM's share of exact exchange falls from 100% at short range to 14% at long range, which is the inverse of the crystal's electronic permittivity, and is half way between at 0.4 Å.", "The remaining notes are on the crystal's structure and ground state.", "r²SCAN puts Cu's and Ag's filled d levels too high, so such a compound's gap is typically 0.6 to 1.1 eV too narrow, and can close."], "caution": "Some of these results are doubtful; see the notes after them.", "values": {"stable_charges": null, "transition_levels": null}, "structure": {"cell": {"a": 12.29, "b": 6.011, "c": 5.883, "beta": 118.43}, "sites": [["Ag", "4c", 0.1139, 0, 0.8276], ["Ga", "4c", 0.1246, 0.4961, 0.3764], ["Se", "2a", 0, 0.7206, 0], ["Se", "4c", 0.2429, 0.2359, 0.2699], ["S", "2b", 0, 0.3002, 0.5]], "relaxed_in": "r²SCAN", "starting_structure": "a calculated one from the Materials Project"}, "ground_state": {"method": "r²SCAN", "program": "our DFT code", "energy_above_hull_meV_per_atom": 2, "magnetic_order": "none"}, "notes_on_the_results": {"notes": ["Its levels in DD-RSH-CAM aren't settled, since at a charge of +1 and 0 a carrier has a wide orbital, which in so small a cell gains up to 0.2 eV too much by exchange with itself.", "Counting from the valence-band top, the study from r²SCAN's energies, in HSE06's gap of 1.6 eV, has (0/−1) at 0.27 eV. That puts (0/−1) 1.37 eV below HSE06's conduction-band bottom. Not all of that study's levels are settled.", "These further numbers aren't settled. By DD-RSH-CAM's own states, at +2, +1, 0 and −1, (+1/0) lies 0.00 eV above the valence-band top, and (0/−1) lies 0.36 eV above the valence-band top. The energy of so spread a hole depends on the cell. At its one k-point, the perfect crystal's highest filled level lies 0.19 eV below the valence-band top, and the hole gains up to 0.24 eV by exchange with itself."]}, "run_times": {"this_property": ["Our DFT code, r²SCAN DFPT permittivity and Born charges with their ground state (8 atoms, 135 k-points, 594-point k-mesh for the density and further k-points of its own for the field's response): 3.6 min on 16 vCPUs (AMD EPYC).", "Our DFT code, RPA@r²SCAN dielectric matrix at one q-point with its ground state (8 atoms, 4 k-points, 797 empty bands, 150 eV screening cutoff): 16 s on 16 vCPUs (AMD EPYC).", "Our DFT code, DD-RSH-CAM single point (8 atoms, 75 k-points): 1.8 min on 16 vCPUs (AMD EPYC).", "Our DFT code, DD-RSH-CAM's screened stand-in single point with band energies (8 atoms, 75 k-points, bands at 1 k-point): 1.8 min on 16 vCPUs (AMD EPYC).", "Our DFT code, r²SCAN single point (8 atoms, 60 k-points): 11 s on 4 vCPUs (AMD EPYC).", "Our DFT code, HSE06 single point with band energies (8 atoms, 75 k-points, bands at 1 k-point): 1.7 min on 16 vCPUs (AMD EPYC).", "Our DFT code, r²SCAN single point with band energies (8 atoms, 5×5×5 k-mesh, bands at 4 k-points): 20 s on 4 vCPUs (AMD EPYC).", "Our DFT code, r²SCAN DFPT Γ-point phonons, permittivity and Born charges with their ground state (8 atoms, 135 k-points, 594-point k-mesh for the density and further k-points of its own for the field's response): 5.2 min on 16 vCPUs (AMD EPYC).", "pydefect, finite-size charge corrections, 38 runs: 2 s each on 4 vCPUs, summing to 76 s.", "Its runs, timed or not, include those on the perfect crystal, and the semilocal search for the defect's structures."]}}